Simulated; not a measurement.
{"formula": "RbOs2O6", "space_group": "Fd-3m", "property": "sound speeds, the Debye temperature, and rough estimates of the thermal conductivity", "method": {"name": "Christoffel's equation for sound, starting from the crystal as relaxed in rev-vdW-DF2", "program": "VASP 6.6.1", "run_in": "rev-vdW-DF2", "by_quantity": ["Debye temperature, longitudinal speed of sound, transverse speed of sound: rev-vdW-DF2, from the elastic constants"], "in_general": "The elastic constants, from strained cells in the ground state's own method, give the speeds and the Debye temperature. Cahill's model gives the conductivity of a glass, and Slack's formula a rough one for the crystal, with no scattering calculated and the anharmonicity guessed from Poisson's ratio. In our test on 51 measured crystals, with r²SCAN's elastic constants, Slack's was typically off by a factor of 2.6, either way. The ground state's own program gives the stresses. Our own scripts fit the elastic constants to them, and apply the published formulas."}, "values": {"longitudinal_sound_speed_of_a_polycrystal_in_km/s": 5.89, "shear_sound_speed_of_a_polycrystal_in_km/s": 3.43, "Debye_mean_of_the_sound_speeds_in_km/s": 3.79, "highest_sound_speed_in_any_direction_in_km/s": 6.06, "lowest_sound_speed_in_any_direction_in_km/s": 3.12, "acoustic_impedance_of_a_polycrystal_in_MRayl": 41.9, "Debye_temperature_from_the_elastic_constants_in_K": 462, "least_lattice_thermal_conductivity_at_300_K_by_Cahill's_model_in_W/(m_K)": 1.03, "lattice_thermal_conductivity_at_300_K_by_Slack's_formula_in_W/(m_K)": null}, "structure": {"origin_choice": 2, "cell": {"a": 10.159}, "sites": [["Rb", "8a", 0.125, 0.125, 0.125], ["Os", "16d", 0.5, 0.5, 0.5], ["O", "48f", 0.4345, 0.125, 0.125]], "relaxed_in": "rev-vdW-DF2", "starting_structure": "a measured one from the Crystallography Open Database"}, "notes_on_the_results": {"notes": ["Sound, from the elastic constants by VASP's rev-vdW-DF2: in a polycrystal 5.89 km/s lengthwise and 3.43 in shear, from a bulk modulus of 135 GPa, a shear modulus of 83.5 GPa and a density of 7.12 g/cm³. Its acoustic impedance is 41.9 MRayl.", "The three waves' speeds in km/s are 5.65, 3.65 and 3.65 along a. Over all directions they range from 3.12 to 6.06.", "Debye temperature: 462 K, from a mean speed of 3.79 km/s, which is over the single crystal's directions and weights the slowest waves most.", "Cahill's model gives 1.03 W/(m K) at 300 K for the conductivity that its lattice would have as a glass, which is roughly the least that it could have.", "In rev-vdW-DF2 it is a metal, whose electrons carry and scatter heat, so Slack's estimate is left out."]}, "run_times": {"this_calculation": ["The learned potential PET-OMat, finite-difference Hessian to precondition DFT's relaxation, 2 runs (18 atoms): 10 s each on 4 vCPUs (AMD EPYC).", "VASP, rev-vdW-DF2 relaxation in a fixed cell for the elastic constants, 2 runs (18 atoms, 8×8×8 k-mesh): 17 min (5 steps) and 25 min (4 steps) on 32 vCPUs (Intel Xeon).", "Together these used 23 vCPU-hours."]}}